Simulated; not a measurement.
{"title": "AsH₂C(CH₃)₃(g) → AsH₂* + C(CH₃)₃*, at the two atoms of one dimer (bare As and bare As) on GaAs(001)-c(4×4)β", "sort": "dissociative adsorption", "process": "epitaxy on GaAs from the vapour, or its doping, pretreatment or contamination", "equation": "AsH₂C(CH₃)₃(g) → AsH₂* + C(CH₃)₃*", "surface": "GaAs(001)-c(4×4)β: blocks of three As dimers on a whole layer of As. It is clean. The site is the two atoms of one dimer (As and As), which are bare. That dimer is the middle one of its block. In the equation, * marks a group on the surface.", "molecules": ["tert-butylarsine"], "series": [{"series": "dissociative adsorption, as the reaction changes (crystal: GaAs; face: (001)-c(4×4)β; cover of the other sites: none; at the two atoms of one dimer (bare As and bare As))", "what_changes": "the reaction", "here": "AsH₂C(CH₃)₃(g) → AsH₂* + C(CH₃)₃*"}, {"series": "dissociative adsorption, as the face changes (reaction: AsH₂C(CH₃)₃(g) → AsH₂* + C(CH₃)₃*; crystal: GaAs; cover of the other sites: none)", "what_changes": "the face", "here": "(001)-c(4×4)β, at the two atoms of one dimer (bare As and bare As)"}], "method": {"slab": "The slab has 8 atomic layers, and was built at the bulk's r²SCAN+rVV10 lattice constants. Its lowest two layers are held, as is the underside's ending of H on three dangling bonds in four. The top's reconstruction and cover were chosen, and weren't tested against others. For this record DFT relaxed all but the 28 held atoms of the slab's 74 (Ga₂₄As₃₈H₁₂), in a periodic cell of 11.30 by 11.30 Å at 90° (1.28 nm²) that is 27.5 Å high.", "dft": "Plane-wave PAW DFT in our DFT code, with a cutoff of 510 eV (around which the plane waves fade out), a 2×2 mesh of k-points shifted from Γ by 0.5 and 0.5 of a step, Gaussian smearing of 0.02 eV and a dipole correction. Each gas is one molecule in a box, at the same cutoff. Structures were converged on r²SCAN+rVV10's own forces, to 0.03 eV/Å unless a doubt says otherwise, by our optimiser, in which a learned potential only chooses the next point. Each energy is then a single point with a search for lower electronic states, magnetic ones included. The values in HSE06-D3(BJ), rev-vdW-DF2, RPBE and ωB97M-V are such single points on r²SCAN+rVV10's structures, and not those methods' own minima or saddles. RPBE has no dispersion term, so can put a state that dispersion binds, as it does a large adsorbed molecule, far too high.", "search": "Paths were searched with the potential PET-MAD (PET-MAD-S 1.6, learned from r²SCAN without spin), with D3(BJ) added. From 2 choices of reacting atoms it relaxed 296 poses with the bonds half made, tried to climb from 15 of them to saddles, and drove the bonds from 30 other starts, and found 27 paths, repeats included. One of the lowest paths was then tried in DFT. A path, or another reaction altogether, may exist.", "warnings": "The optimiser's points go through the program's interface for dynamics, which can warn of a trajectory's energy whenever the search jumps to an unrelated structure. A real change of electronic state at a given structure shows against its single point, and is then listed as a doubt."}, "known_errors": ["This sort of step missed our check against measurements. Against 3 measured activation energies of hydrides' and HCl's sticking on Si(001) and Ge(001), with zero-point terms added and the lowest of our mechanisms for each, r²SCAN+rVV10 was off by 0.33 eV on average (98% of their mean size), and too low in each. On the same structures the error was 0.26 eV (77%) in HSE06-D3(BJ), 0.21 eV (62%) in rev-vdW-DF2, 0.19 eV (57%) in RPBE. An apparent activation energy of sticking is only a rough measure of the saddle's energy from the gas.", "In 94 random steps of this kind, a second search with two to four times the tries found a path more than 0.1 eV lower, or one with no barrier, in 6, where barriers averaged 1.0 eV. Six slower ones hadn't ended, and neither search can find a mechanism that wasn't among its routes.", "On our structures, mostly of non-metals, VASP's single points repeated 133 of r²SCAN+rVV10's barriers to 0.008 eV on average (1% of their mean size), and 159 reaction energies to 0.012 eV (1%). A finer k-mesh moved such values by under 0.01 eV on average (under 1%), and by 0.17 eV at most.", "Energies are electronic ones, extrapolated to no smearing, with no zero-point, thermal or entropy terms and no spin–orbit coupling. They hold for this slab and coverage, and the slab's size wasn't varied for this case."], "reacting_bonds": {"where_the_product's_search_began": "AsH₂ goes to a surface As atom and C(CH₃)₃ to the other", "bonds_to_form": ["As75–As4", "C76–As6"], "bonds_to_break": ["As75–C76"], "bonds_free_to_break_or_stay": ["As4–As6"]}, "outcome": "No path for this step was found, so the barrier is unknown. One search ended thus: “The search hadn't ended after 540 DFT calculations.” The product is the lowest that a separate search with the potential found, relaxed by DFT.", "values": [{"quantity": "barrier", "definition": "No path was found.", "eV": null}, {"quantity": "adsorption energy", "definition": "The energy of the adsorbed complex less that of the reactants apart. It's negative where the gas binds, before it reacts. Only places near the reacting sites were searched.", "eV": {"r²SCAN+rVV10": -0.49, "HSE06-D3(BJ)": -0.71, "rev-vdW-DF2": -0.45, "RPBE": 0.25, "ωB97M-V": -0.59}, "agreement": "The slab's 4 methods with dispersion agree on the sign, and span 0.26 eV, or 53% of r²SCAN+rVV10's value. RPBE, without dispersion, has the opposite sign to r²SCAN+rVV10."}, {"quantity": "reaction energy", "definition": "The energy of the surface after the step less that of the reactants apart. It's negative where the step releases energy.", "eV": {"r²SCAN+rVV10": -0.41, "HSE06-D3(BJ)": -0.76, "rev-vdW-DF2": -0.3, "RPBE": 0.77, "ωB97M-V": -0.53}, "agreement": "The slab's 4 methods with dispersion agree on the sign, and span 0.46 eV, or 112% of r²SCAN+rVV10's value. RPBE, without dispersion, has the opposite sign to r²SCAN+rVV10."}], "states": {"about": "All of these are r²SCAN+rVV10's, unless a key names another method. An atom's number is its place in the cell, and a bonded neighbour is any atom within about 1.3 times the sum of the covalent radii, which at a saddle can be a mere contact. Energies count from the surface before the step, with any arriving gas far away. Stiff vibrations are the harmonic ones above 1300 cm⁻¹, of the atoms around the reacting bonds alone. Bader's charges are left out where their basins were doubtful, and on a slab with covalent bonds between like atoms, where their signs can mislead. Löwdin's are on another scale, and are too positive by the electrons that their orbitals miss, as their mean shows. A slab's gap and edges are those of the whole thin slab at its k-points, surface states and underside included, so they aren't the material's own. Those points omit Γ, so they can overstate even the slab's gap, and serve only to compare states. Where a molecule has no bound empty level, its LUMO is a state of its box. The dipole is the whole cell's, and is positive where its positive end is on top.", "in_order": [{"state": "the surface before the step", "is": "a minimum", "lengths_Å": {"As4–As6": 2.57}, "bonded_neighbours_Å": {"As4": "As10 2.50, As11 2.50, As6 2.57", "As6": "As12 2.50, As14 2.50, As4 2.57"}, "loewdin_charges_e": {"As4": 0.08, "As6": 0.08, "mean of all atoms": 0.03}, "gap_eV": {"r²SCAN+rVV10": 1.23, "HSE06-D3(BJ)": 1.66}, "band_edges_from_the_vacuum_eV": {"r²SCAN+rVV10": {"highest_filled": -5.29, "lowest_empty": -4.06}, "HSE06-D3(BJ)": {"highest_filled": -5.51, "lowest_empty": -3.84}}, "dipole_e_Å": -0.42}, {"state": "the arriving gas", "is": "a molecule of AsC₄H₁₁", "lengths_Å": {"As75–C76": 2.01}, "stiff_vibrations_per_cm": [2159, 2173], "bonded_neighbours_Å": {"As75": "H90 1.52, H89 1.52, C76 2.01", "C76": "C81 1.52, C85 1.53, C77 1.53, As75 2.01"}, "loewdin_charges_e": {"As75": 0.2, "C76": -0.02, "mean of all atoms": 0.03}, "homo_lumo_gap_eV": {"r²SCAN+rVV10": 5.76, "HSE06-D3(BJ)": 5.99}}, {"state": "the adsorbed complex", "is": "a minimum off the path, the lowest that was found with the gas whole, which may lie at another site", "energy_eV": -0.49, "lengths_Å": {"As75–C76": 2.01, "As75–As4": 3.65, "As75–As7": 3.83}, "stiff_vibrations_per_cm": [2148, 2161], "bonded_neighbours_Å": {"As4": "As10 2.50, As11 2.50, As6 2.57", "As7": "Ga15 2.45, Ga18 2.45, As1 2.48", "As75": "H90 1.52, H89 1.52, C76 2.01", "C76": "C85 1.52, C81 1.53, C77 1.53, As75 2.01"}, "loewdin_charges_e": {"As4": 0.08, "As7": -0.08, "As75": 0.19, "C76": -0.01, "mean of all atoms": 0.03}, "gap_eV": {"r²SCAN+rVV10": 1.2, "HSE06-D3(BJ)": 1.64}, "dipole_e_Å": -0.25}, {"state": "the surface after the step", "is": "a minimum", "energy_eV": -0.41, "lengths_Å": {"As75–As4": 2.49, "C76–As6": 2.04, "As75–C76": 6.9, "As4–As6": 3.28}, "stiff_vibrations_per_cm": [2097, 2113], "bonded_neighbours_Å": {"As4": "As75 2.49, As10 2.50, As11 2.50", "As6": "C76 2.04, As12 2.48, As14 2.49", "As75": "H90 1.53, H89 1.53, As4 2.49", "C76": "C85 1.51, C81 1.52, C77 1.53, As6 2.04"}, "loewdin_charges_e": {"As4": 0.1, "As6": 0.22, "As75": 0.09, "C76": -0.01, "mean of all atoms": 0.03}, "gap_eV": {"r²SCAN+rVV10": 1.28, "HSE06-D3(BJ)": 1.72}, "band_edges_from_the_vacuum_eV": {"r²SCAN+rVV10": {"highest_filled": -4.69, "lowest_empty": -3.41}, "HSE06-D3(BJ)": {"highest_filled": -4.91, "lowest_empty": -3.19}}, "dipole_e_Å": -0.01}]}, "structures": {"about": "Positions in Å of the reacting groups and the atoms that hold them, with the vacuum along +z. The slab is periodic in its plane, so two bonded atoms may be printed a cell apart. The minima and saddles are r²SCAN+rVV10's.", "the surface before the step": "As4 6.20 6.20 16.72; As6 8.02 8.02 16.73; As10 7.18 4.41 15.28; As11 4.41 7.18 15.28; As12 9.81 7.06 15.28; As14 7.06 9.81 15.28", "the surface after the step": "As4 5.81 5.81 16.89; As6 8.14 8.11 16.76; As10 7.10 4.35 15.32; As11 4.34 7.10 15.32; As12 9.91 7.12 15.32; As14 7.13 9.87 15.33; As75 4.19 4.17 17.83; C76 9.02 9.08 18.32; C77 7.92 9.07 19.38; H78 8.31 9.54 20.29; H79 7.04 9.63 19.06; H80 7.61 8.05 19.64; C81 10.21 8.25 18.78; H82 9.95 7.21 18.98; H83 11.02 8.26 18.04; H84 10.61 8.68 19.71; C85 9.45 10.49 18.00; H86 9.88 10.96 18.89; H87 10.21 10.51 17.21; H88 8.60 11.11 17.68; H89 3.82 5.28 18.83; H90 5.33 3.72 18.73"}, "run_times": ["relaxations with the learned potential PET-MAD and D3(BJ) (74 atoms): 26 s on 8 vCPUs (AMD EPYC).", "search for the step's paths with the learned potential PET-MAD and D3(BJ), 2 runs (90 atoms): 2,545 to 3,056 s each on 16 vCPUs (AMD EPYC).", "r²SCAN+rVV10 relaxation in our DFT code, with the learned potential PET-MAD choosing the steps, 10 runs (74 to 90 atoms): 59 to 680 s each on 16 vCPUs (AMD EPYC, Intel Xeon).", "r²SCAN+rVV10 single point in our DFT code, with a search for lower electronic states, 10 runs (74 to 90 atoms): 113 to 922 s each on 16 vCPUs (AMD EPYC, AMD EPYC 9755, Intel Xeon).", "r²SCAN+rVV10 relaxation of a molecule in our DFT code, with the learned potential PET-MAD choosing the steps (16 atoms): 36 s on 8 vCPUs (AMD EPYC).", "r²SCAN+rVV10 single point of a molecule in our DFT code, with a search for lower electronic states (16 atoms): 24 s on 8 vCPUs (AMD EPYC).", "r²SCAN+rVV10 search for saddles and their ends in our DFT code, with the learned potential PET-MAD choosing the steps, 2 runs (90 atoms): 22,599 to 43,625 s each on 16 vCPUs (Intel Xeon).", "search for the lowest product with the learned potential PET-MAD and D3(BJ) (90 atoms): 269 s on 16 vCPUs (AMD EPYC).", "rev-vdW-DF2 single point of a molecule in our DFT code, with a search for lower electronic states (16 atoms): 18 s on 8 vCPUs (AMD EPYC).", "RPBE single point of a molecule in our DFT code, with a search for lower electronic states (16 atoms): 15 s on 8 vCPUs (AMD EPYC).", "HSE06-D3(BJ) single point of a molecule in our DFT code, with a search for lower electronic states (16 atoms): 27 s on 8 vCPUs (AMD EPYC).", "ωB97M-V single point of a molecule in our DFT code, with a search for lower electronic states (16 atoms): 60 s on 8 vCPUs (AMD EPYC).", "rev-vdW-DF2 single point in our DFT code, with a search for lower electronic states, 6 runs (74 to 90 atoms): 109 to 330 s each on 16 vCPUs (AMD EPYC, AMD EPYC 9755, Intel Xeon).", "RPBE single point in our DFT code, with a search for lower electronic states, 6 runs (74 to 90 atoms): 70 to 432 s each on 16 vCPUs (AMD EPYC, AMD EPYC 9755, Intel Xeon).", "HSE06-D3(BJ) single point in our DFT code, with a search for lower electronic states, 2 runs (74 atoms): 681 to 862 s each on 16 vCPUs (AMD EPYC).", "ωB97M-V single point in our DFT code, with a search for lower electronic states, 5 runs (74 to 90 atoms): 64 to 72 s each on one H100.", "HSE06-D3(BJ) single point in our DFT code, with a search for lower electronic states, 4 runs (90 atoms): 28 to 33 s each on one H100.", "r²SCAN+rVV10 force constants by finite differences in our DFT code, 6 runs (74 to 90 atoms): 542 to 3,677 s each on 16 vCPUs (AMD EPYC, AMD EPYC 9755, Intel Xeon).", "r²SCAN+rVV10 force constants by finite differences in our DFT code (16 atoms): 247 s on 8 vCPUs (Intel Xeon).", "ωB97M-V single point in our DFT code, with a search for lower electronic states (74 atoms): 5,072 s on 16 vCPUs (AMD EPYC 9755)."]}